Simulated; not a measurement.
{"formula": "Sr6NiAg", "space_group": "P-31c", "property": "Bader charges", "method": {"name": "r²SCAN, with Bader's analysis of the density", "program": "our DFT code", "known_error": "In our tests on over 100 crystals, our DFT code's and VASP's mean charges of an element differed by 0.01 e in the median, and by about 0.3 e at most, in perchlorates, where our DFT code's match a calculation with all the electrons."}, "notes": ["A Bader charge is not an oxidation state: in a salt it's usually smaller, and in an alloy it also counts how the atoms share the space.", "Our own script averages the atoms' charges, and gives any maximum of the density on a bond between two like atoms of a non-metal or metalloid to those atoms.", "The remaining notes are on the crystal's structure and ground state.", "r²SCAN can give a metal moments that are too large, or that the real one lacks, and can choose the wrong order."], "caution": "Some of these results are doubtful; see the notes after them.", "structure": {"cell": {"a": 7.52, "c": 14.511}, "sites": [["Sr", "12i", 0.0018, 0.3217, 0.6196], ["Ni", "2b", 0, 0, 0], ["Ag", "2c", "1/3", "2/3", 0.25]], "relaxed_in": "r²SCAN", "starting_structure": "a calculated one from the Alexandria database"}, "values": {"mean_charges_e": null}, "ground_state": {"method": "r²SCAN", "program": "our DFT code", "energy_above_hull_meV_per_atom": 46, "magnetic_order": "ferrimagnetic", "kind_of_order_is_decided_in_this_method": false}, "notes_on_the_results": {"notes": ["A run for this analysis departs from the ground state's: a moment differs by 0.20 μB. So one of the two isn't converged, or they are in different states. For that reason its figures, which follow, don't count as the crystal's values.", "Bader charges, in e, as each element's mean: Sr +0.86, Ni −2.88 and Ag −2.27.", "The atoms' regions have mean volumes, in Å³, of: Sr 37.4, Ni 65.7 and Ag 65.4.", "The remaining notes are on the crystal's structure and ground state.", "The magnetic order is undecided, since a rougher run with opposed spins, which are slight within the atomic spheres, ended near or below parallel spins and wasn't followed up."]}, "run_times": {"this_property": ["Our DFT code, r²SCAN single point with Bader charges, 2 runs (16 atoms, 196 k-points, spin-polarised): 2.4 to 3.7 min each on 16 vCPUs."]}}